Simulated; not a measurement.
{"formula": "Sn2VF6", "space_group": "C2/m", "property": "magnetic ground state among collinear orders", "method": {"name": "r²SCAN+U+rVV10 (U = 1 eV on V)", "program": "dft", "known_error": "On oxides and halides with a U in our tests, it told rightly whether a magnet has a net moment or is an antiferromagnet in 158 of 184, missed measured ordered moments by 0.3 μB on average, and gave an order to 10 of 11 that really have none. Its competing phases and elements may have used any of our builds. Put on one zero, their energies agreed within 0.13 meV per atom in nine of ten, but about one magnetic run in fifty ended in another state."}, "notes": ["The moments are spins alone, and a site's is that within a sphere whose radius is about 0.4 of its atom's shortest bond.", "The values with spin–orbit coupling rest on a further run, with no atom moved and the spins started along c. All the others leave it out.", "In our tests on five chlorides and bromides, the gap in r²SCAN with a U was up to 1.5 eV too narrow. We have tested no fluoride, whose gap may be several eV too narrow."], "caution": "Some of these results are doubtful; see the notes after them.", "values": {"magnetic_order": "antiferromagnetic", "kind_of_order_is_decided_in_this_method": false, "net_moment_μB_per_formula_unit": 0.0, "site_moments_μB": {"V": [2.23, -2.23]}, "with_spin_orbit": {"sizes_of_spin_moments_μB": {"V": 2.23}}, "without_it_on_the_same_k_points": {"sizes_of_spin_moments_μB": {"V": 2.23}}, "list_of_orders": [{"order": "the ground state's order (spins opposed in none of the V–V pairs at 3.45 Å, all at 5.09 Å and none at 8.13 Å)", "energy_meV_per_magnetic_atom": -0.3}, {"order": "spins opposed in none of the V–V pairs at 3.45 Å, all at 5.09 Å and all at 8.13 Å", "energy_meV_per_magnetic_atom": -0.2}, {"order": "spins opposed in none of the V–V pairs at 3.45 Å, none at 5.09 Å and all at 8.13 Å", "energy_meV_per_magnetic_atom": -0.1}, {"order": "parallel spins", "energy_meV_per_magnetic_atom": 0}, {"order": "spins opposed in all of the V–V pairs at 3.45 Å, half at 5.09 Å and none at 8.13 Å", "energy_meV_per_magnetic_atom": 6.7}]}, "structure": {"cell": {"a": 9.569, "b": 3.455, "c": 8.131, "beta": 102.05}, "sites": [["Sn", "4i", 0.2104, 0, 0.6936], ["V", "2a", 0, 0, 0], ["F", "4i", 0.1334, 0, 0.2354], ["F", "4i", 0.3514, 0, 0.5163], ["F", "4i", 0.3787, 0, 0.0309]], "relaxed_in": "r²SCAN+U+rVV10 (U = 1 eV on V)", "starting_structure": "a calculated one from the Alexandria database"}, "ground_state": {"method": "r²SCAN+U+rVV10", "program": "dft", "energy_above_hull_meV_per_atom": 105}, "notes_on_the_results": {"notes": ["By their coarse meshes of k-points, the list's energies can be several meV off.", "The magnetic order is undecided, since the lowest states are too close to rank with confidence. One of them has a net moment of 3.0 μB per formula unit, and the values are for another. Spins are parallel out to 3.45 Å, and opposed in all of the V–V pairs at 5.09 Å and in none at 6.91 Å. The spins form alternating (100) layers, 4.7 Å apart.", "This is the lowest state found from 14 collinear starts. The list's distances and energies, per V, are from rougher runs with fewer k-points, on the structure relaxed from parallel spins. With the full k-points, and relaxed only where that promised a gain, this state lies 0.3 meV per V below parallel spins. Relaxing this order promised next to no gain, so its structure is the one to which the parallel start relaxed. The gap depends on the order: in r²SCAN+U+rVV10 and on the same k-points, another state, with a net moment of 3.0 μB per formula unit, has a gap that is 0.12 eV narrower. The list leaves out further states, from +3.2 up."]}}